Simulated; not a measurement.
{"formula": "MnAlGe", "space_group": "Pnma", "property": "electric field gradients and quadrupole couplings", "method": {"name": "r²SCAN", "program": "dft", "known_error": "In our tests on 74 crystals, none a known magnet or with a U, 83 quadrupole couplings lay typically 10% from the measured ones, but small ones can be far off, and in four salts with nearly degenerate d orbitals Fe's Mössbauer splittings were mostly 1.6 to 3 times too large."}, "notes": ["The gradients are for atoms at rest. Vzz is the tensor's principal value of largest size. A coupling is the size of eQVzz/h, for the isotope's tabulated quadrupole moment Q (Stone, IAEA, INDC(NDS)-0833, 2021).", "The gradients are those of the magnetic state, whose order, uneven filling of the orbitals or slight distortion can give a site a gradient or an asymmetry that the structure's symmetry forbids. Where it makes a site's atoms differ, the largest is given. An NQR line leaves out the hyperfine field of that order, which would split it.", "The remaining notes are on the crystal's structure and ground state.", "r²SCAN can give a metal moments that are too large, or that the real one lacks, and can choose the wrong order.", "r²SCAN's large moments on Mn made several metals' volumes over 5% too large in our tests."], "caution": "Some of these results are doubtful; see the notes after them.", "structure": {"cell": {"a": 5.808, "b": 3.643, "c": 8.214}, "sites": [["Mn", "4c", 0.1203, 0.25, 0.2448], ["Al", "4c", 0.1298, 0.25, 0.5813], ["Ge", "4c", 0.1421, 0.25, 0.9018]], "relaxed_in": "r²SCAN", "starting_structure": "a calculated one from the Alexandria database"}, "values": {"sites": {"Mn": {"Vzz_1e21_V_per_m2": -3.05, "asymmetry": 0.48, "isotope": "55Mn", "quadrupole_coupling_size_MHz": 24.3, "highest_NQR_line_MHz": 7.01}, "Al": {"Vzz_1e21_V_per_m2": 1.69, "asymmetry": 0.17, "Vzz_axis": "towards a neighbouring Ge", "isotope": "27Al", "quadrupole_coupling_size_MHz": 6.0, "highest_NQR_line_MHz": 1.79}, "Ge": {"Vzz_1e21_V_per_m2": 4.41, "asymmetry": 0.98, "isotope": "73Ge", "quadrupole_coupling_size_MHz": 20.9, "highest_NQR_line_MHz": 3.19}}}, "ground_state": {"method": "r²SCAN", "program": "dft", "energy_above_hull_meV_per_atom": 136, "magnetic_order": "antiferromagnetic"}, "notes_on_the_results": {"notes": ["By Löwdin's projections, Al's p orbital along the axis of Vzz holds 0.67 electrons, and the two across it 0.79 each on average. These counts move charge from anions to cations, so they compare only between sites with like neighbours, and to about 0.03 electron. In our tests an imbalance of under 0.2 electron followed the gradient poorly.", "At Mn and Ge, a coarser mesh of k-points may change the gradient by up to a quarter, or by 0.04 × 10²¹ V/m² where it is small.", "Where the asymmetry is near 1, Vzz's sign and axis say little.", "The remaining notes are on the crystal's structure and ground state.", "Another structure of this formula, a measured one (COD 9008318) in space group P4/nmm, lies 117 meV per atom below the crystal."]}, "run_times": {"this_property": ["r²SCAN single point with electric field gradients, 2 runs (12 atoms, spin-polarised): 46 s (550 k-points) and 82 s (1,040 k-points) on 16 vCPUs (AMD EPYC).", "r²SCAN single point (12 atoms, 490 k-points, spin-polarised): 43 s on 16 vCPUs (AMD EPYC).", "Together these used 46 vCPU-minutes."]}}